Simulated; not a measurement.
{"series": "N in place of the X (X is the site's own atom), at the dangling bond that H106 leaves in a stack of SiO₂ on relaxed Si₀.₇₅Ge₀.₂₅(001), and in stacks of the same bonding, by the channel's share of Ge", "what_changes": "the channel's share of Ge", "about": "These values are gathered from the members' own records, and the series may have further members that aren't given here. A pair of members is compared in the methods that have both. The methods disagree on it if two put it in opposite orders, each by more than any stated margin, and it's otherwise too close to tell if one is within that margin. Signs are counted likewise. A percentage is null where the mean size is within the margin. Agreement between methods doesn't show that they're right.", "quantities": [{"quantity": "the energy that passivation takes up, in eV, with atoms exchanged with their elements and the Fermi level at mid-gap in the material that each member names", "methods_and_checks": [{"for": ["25%: a dangling bond on Ge, backed by two Si and one Ge, with Si₀.₇₅Ge₀.₂₅"], "about": "Plane-wave PAW DFT, with waves that fade out about a cutoff of 510 eV and end at 561, the one k-point (¼, ¼, ¼) and 0.01 eV of Gaussian smearing. The meta-GGA r²SCAN and the screened hybrid HSE06 each relaxed all the atoms, at a fixed lattice. The learned potential PET-MAD proposed the forms. Each defect is in its lowest held charge, and a group such as OH is whole unless a note says otherwise. A layer's band edges are calculated apart, in the same functional on a k-mesh, and lined up by the potential at its inner atoms. They are the bulk material's, and lack a thin layer's confinement, though a monolayer's are those of the lone sheet. A crystal's have r²SCAN's shift from spin–orbit coupling, which nothing else has, and a glass's lie in the tails of its bands. Against 10 measured activation energies of H₂'s reaction with dangling bonds and of the H's loss, with zero-point terms, HSE06 was 0.35 eV off on average (16% of their size). That missed our marks, but beat predicting no change between like cases. The others' mean misses were: HISS 0.36 eV (17%), r²SCAN 0.39 eV (18%). At the Si and Ge of a channel, its barriers counted from H₂ in the gas were on average 0.33 eV too low (21%), and its energies to free an H atom 0.48 eV too high (18%). Some of the measured barriers count from H₂ dissolved in the oxide, which could move that first error by 0.1 eV (6%) either way. Those are all in Si, SiGe, SiC or SiO₂, and no other material's, passivant's or step's energy was checked. r²SCAN's anharmonic X–H stretches were on average 2.6% from 12 measured ones, some of them on free surfaces. That failed our check, as it did no better between like cases than predicting no change. Against 10 measured levels of dangling bonds at Si and SiC under SiO₂, HSE06 was 0.58 eV off on average (28% of the gap). That failed our check, as it did no better between like cases than predicting no change. On Si its +1/0 levels were on average 0.31 eV too low (28%), and its 0/−1 levels 0.13 eV too high (12%). On SiC those of a C adatom over a second-layer C, which may not be the measured centre, were 2.01 eV too high (62%). Against 46 measured levels of main-group defects in bulk crystals, placed in the middle of such stacks' channels, HSE06 gave a value for 43, and was 0.13 eV off on average (7% of the gap). That missed our marks, but beat predicting no change between like cases. Against 24 measured levels of transition metals placed likewise, HSE06 was 0.18 eV off on average (13% of the gap). That passed our check. Against 9 measured levels in insulators, which are less surely assigned, HSE06 gave a value for 7, and was 0.54 eV off on average (8% of the insulator's calculated gap), mostly too low. That missed our marks, but beat predicting no change between like cases. Against 36 measured valence offsets at insulators, HSE06 was 0.73 eV off on average (36% of their size), mostly too low. That missed our marks, but beat predicting no change between like cases. HSE06's isotropic hyperfine couplings were a median of 22% from 9 measured ones. That missed our marks, but beat predicting no change between like cases. On SiO₂ on relaxed Si₀.₇₅Ge₀.₂₅(001): The alloy's order has two planes of pure Si and two of half Ge in turn, which a trend with depth will follow."}, {"for": ["50%: a dangling bond on Ge, backed by two Si and one Ge, with Si₀.₅Ge₀.₅"], "about": "Plane-wave PAW DFT, with waves that fade out about a cutoff of 510 eV and end at 561, the one k-point (¼, ¼, ¼) and 0.01 eV of Gaussian smearing. The meta-GGA r²SCAN and the screened hybrid HSE06 each relaxed all the atoms, at a fixed lattice. The learned potential PET-MAD proposed the forms. Each defect is in its lowest held charge, and a group such as OH is whole unless a note says otherwise. A layer's band edges are calculated apart, in the same functional on a k-mesh, and lined up by the potential at its inner atoms. They are the bulk material's, and lack a thin layer's confinement, though a monolayer's are those of the lone sheet. A crystal's have r²SCAN's shift from spin–orbit coupling, which nothing else has, and a glass's lie in the tails of its bands. Against 10 measured activation energies of H₂'s reaction with dangling bonds and of the H's loss, with zero-point terms, HSE06 was 0.35 eV off on average (16% of their size). That missed our marks, but beat predicting no change between like cases. The others' mean misses were: HISS 0.36 eV (17%), r²SCAN 0.39 eV (18%). At the Si and Ge of a channel, its barriers counted from H₂ in the gas were on average 0.33 eV too low (21%), and its energies to free an H atom 0.48 eV too high (18%). Some of the measured barriers count from H₂ dissolved in the oxide, which could move that first error by 0.1 eV (6%) either way. Those are all in Si, SiGe, SiC or SiO₂, and no other material's, passivant's or step's energy was checked. r²SCAN's anharmonic X–H stretches were on average 2.6% from 12 measured ones, some of them on free surfaces. That failed our check, as it did no better between like cases than predicting no change. Against 10 measured levels of dangling bonds at Si and SiC under SiO₂, HSE06 was 0.58 eV off on average (28% of the gap). That failed our check, as it did no better between like cases than predicting no change. On Si its +1/0 levels were on average 0.31 eV too low (28%), and its 0/−1 levels 0.13 eV too high (12%). On SiC those of a C adatom over a second-layer C, which may not be the measured centre, were 2.01 eV too high (62%). Against 46 measured levels of main-group defects in bulk crystals, placed in the middle of such stacks' channels, HSE06 gave a value for 43, and was 0.13 eV off on average (7% of the gap). That missed our marks, but beat predicting no change between like cases. Against 24 measured levels of transition metals placed likewise, HSE06 was 0.18 eV off on average (13% of the gap). That passed our check. Against 9 measured levels in insulators, which are less surely assigned, HSE06 gave a value for 7, and was 0.54 eV off on average (8% of the insulator's calculated gap), mostly too low. That missed our marks, but beat predicting no change between like cases. Against 36 measured valence offsets at insulators, HSE06 was 0.73 eV off on average (36% of their size), mostly too low. That missed our marks, but beat predicting no change between like cases. HSE06's isotropic hyperfine couplings were a median of 22% from 9 measured ones. That missed our marks, but beat predicting no change between like cases. For SiO₂ on relaxed Si₀.₅Ge₀.₅(001), the HSE06 barrier for electrons from Si₀.₅Ge₀.₅ into amorphous SiO₂, as a mean over its interfaces, is 0.82 eV (27%) under one laboratory's measurement. "}, {"for": ["75%: a dangling bond on Ge, backed by two Si and one Ge, with Si₀.₂₅Ge₀.₇₅"], "about": "Plane-wave PAW DFT, with waves that fade out about a cutoff of 510 eV and end at 561, the one k-point (¼, ¼, ¼) and 0.01 eV of Gaussian smearing. The meta-GGA r²SCAN and the screened hybrid HSE06 each relaxed all the atoms, at a fixed lattice. The learned potential PET-MAD proposed the forms. Each defect is in its lowest held charge, and a group such as OH is whole unless a note says otherwise. A layer's band edges are calculated apart, in the same functional on a k-mesh, and lined up by the potential at its inner atoms. They are the bulk material's, and lack a thin layer's confinement, though a monolayer's are those of the lone sheet. A crystal's have r²SCAN's shift from spin–orbit coupling, which nothing else has, and a glass's lie in the tails of its bands. Against 10 measured activation energies of H₂'s reaction with dangling bonds and of the H's loss, with zero-point terms, HSE06 was 0.35 eV off on average (16% of their size). That missed our marks, but beat predicting no change between like cases. The others' mean misses were: HISS 0.36 eV (17%), r²SCAN 0.39 eV (18%). At the Si and Ge of a channel, its barriers counted from H₂ in the gas were on average 0.33 eV too low (21%), and its energies to free an H atom 0.48 eV too high (18%). Some of the measured barriers count from H₂ dissolved in the oxide, which could move that first error by 0.1 eV (6%) either way. Those are all in Si, SiGe, SiC or SiO₂, and no other material's, passivant's or step's energy was checked. r²SCAN's anharmonic X–H stretches were on average 2.6% from 12 measured ones, some of them on free surfaces. That failed our check, as it did no better between like cases than predicting no change. Against 10 measured levels of dangling bonds at Si and SiC under SiO₂, HSE06 was 0.58 eV off on average (28% of the gap). That failed our check, as it did no better between like cases than predicting no change. On Si its +1/0 levels were on average 0.31 eV too low (28%), and its 0/−1 levels 0.13 eV too high (12%). On SiC those of a C adatom over a second-layer C, which may not be the measured centre, were 2.01 eV too high (62%). Against 46 measured levels of main-group defects in bulk crystals, placed in the middle of such stacks' channels, HSE06 gave a value for 43, and was 0.13 eV off on average (7% of the gap). That missed our marks, but beat predicting no change between like cases. Against 24 measured levels of transition metals placed likewise, HSE06 was 0.18 eV off on average (13% of the gap). That passed our check. Against 9 measured levels in insulators, which are less surely assigned, HSE06 gave a value for 7, and was 0.54 eV off on average (8% of the insulator's calculated gap), mostly too low. That missed our marks, but beat predicting no change between like cases. Against 36 measured valence offsets at insulators, HSE06 was 0.73 eV off on average (36% of their size), mostly too low. That missed our marks, but beat predicting no change between like cases. HSE06's isotropic hyperfine couplings were a median of 22% from 9 measured ones. That missed our marks, but beat predicting no change between like cases. For SiO₂ on relaxed Si₀.₂₅Ge₀.₇₅(001), the HSE06 barrier for electrons from Si₀.₂₅Ge₀.₇₅ into amorphous SiO₂, as a mean over its interfaces, is 0.81 eV (26%) under one laboratory's measurement. On SiO₂ on relaxed Si₀.₂₅Ge₀.₇₅(001): The alloy's order has two planes of pure Ge and two of half Ge in turn, which a trend with depth will follow."}], "members": [{"member": "25%: a dangling bond on Ge, backed by two Si and one Ge, with Si₀.₇₅Ge₀.₂₅", "note": "At mid-gap HSE06 has the charge −1 when bare, and 0 with the passivant. Bare: In r²SCAN the search found a lower electronic state for charge +1, whose energy is given without a relaxation of its own.", "HSE06": -0.59, "HISS": -0.59, "r²SCAN": -0.61}, {"member": "50%: a dangling bond on Ge, backed by two Si and one Ge, with Si₀.₅Ge₀.₅", "note": "At mid-gap HSE06 has the charge −1 when bare, and 0 with the passivant.", "HSE06": -0.34, "HISS": -0.47, "r²SCAN": -0.36}, {"member": "75%: a dangling bond on Ge, backed by two Si and one Ge, with Si₀.₂₅Ge₀.₇₅", "note": "At mid-gap HSE06 has the charge −1 when bare, and 0 with the passivant.", "HSE06": -0.25, "HISS": -0.34, "r²SCAN": -0.3}], "agreement": {"margin": 0.05, "all methods": {"on_each_member's_sign": {"agree": 3, "disagree": 0}, "on_each_pair's_order": {"agree": 3, "disagree": 0}}, "HISS against HSE06": {"on_each_member's_sign": {"agree": 3, "disagree": 0}, "on_each_pair's_order": {"agree": 3, "disagree": 0}, "mean_difference": -0.0733, "mean_absolute_difference_as_percent_of_the_mean_size": 18.6, "mean_absolute_difference_in_changes_between_members_as_percent_of_their_mean_size": 38.2}, "r²SCAN against HSE06": {"on_each_member's_sign": {"agree": 3, "disagree": 0}, "on_each_pair's_order": {"agree": 3, "disagree": 0}, "mean_difference": -0.03, "mean_absolute_difference_as_percent_of_the_mean_size": 7.6, "mean_absolute_difference_in_changes_between_members_as_percent_of_their_mean_size": 8.8}}}, {"quantity": "the level 0/−1 with the passivant, in eV over the valence edge of the material that each member names", "methods_and_checks": [{"for": ["25%: a dangling bond on Ge, backed by two Si and one Ge, with Si₀.₇₅Ge₀.₂₅"], "about": "Plane-wave PAW DFT, with waves that fade out about a cutoff of 510 eV and end at 561, the one k-point (¼, ¼, ¼) and 0.01 eV of Gaussian smearing. The meta-GGA r²SCAN and the screened hybrid HSE06 each relaxed all the atoms, at a fixed lattice. The learned potential PET-MAD proposed the forms. Each defect is in its lowest held charge, and a group such as OH is whole unless a note says otherwise. A layer's band edges are calculated apart, in the same functional on a k-mesh, and lined up by the potential at its inner atoms. They are the bulk material's, and lack a thin layer's confinement, though a monolayer's are those of the lone sheet. A crystal's have r²SCAN's shift from spin–orbit coupling, which nothing else has, and a glass's lie in the tails of its bands. Against 10 measured activation energies of H₂'s reaction with dangling bonds and of the H's loss, with zero-point terms, HSE06 was 0.35 eV off on average (16% of their size). That missed our marks, but beat predicting no change between like cases. The others' mean misses were: HISS 0.36 eV (17%), r²SCAN 0.39 eV (18%). At the Si and Ge of a channel, its barriers counted from H₂ in the gas were on average 0.33 eV too low (21%), and its energies to free an H atom 0.48 eV too high (18%). Some of the measured barriers count from H₂ dissolved in the oxide, which could move that first error by 0.1 eV (6%) either way. Those are all in Si, SiGe, SiC or SiO₂, and no other material's, passivant's or step's energy was checked. r²SCAN's anharmonic X–H stretches were on average 2.6% from 12 measured ones, some of them on free surfaces. That failed our check, as it did no better between like cases than predicting no change. Against 10 measured levels of dangling bonds at Si and SiC under SiO₂, HSE06 was 0.58 eV off on average (28% of the gap). That failed our check, as it did no better between like cases than predicting no change. On Si its +1/0 levels were on average 0.31 eV too low (28%), and its 0/−1 levels 0.13 eV too high (12%). On SiC those of a C adatom over a second-layer C, which may not be the measured centre, were 2.01 eV too high (62%). Against 46 measured levels of main-group defects in bulk crystals, placed in the middle of such stacks' channels, HSE06 gave a value for 43, and was 0.13 eV off on average (7% of the gap). That missed our marks, but beat predicting no change between like cases. Against 24 measured levels of transition metals placed likewise, HSE06 was 0.18 eV off on average (13% of the gap). That passed our check. Against 9 measured levels in insulators, which are less surely assigned, HSE06 gave a value for 7, and was 0.54 eV off on average (8% of the insulator's calculated gap), mostly too low. That missed our marks, but beat predicting no change between like cases. Against 36 measured valence offsets at insulators, HSE06 was 0.73 eV off on average (36% of their size), mostly too low. That missed our marks, but beat predicting no change between like cases. HSE06's isotropic hyperfine couplings were a median of 22% from 9 measured ones. That missed our marks, but beat predicting no change between like cases. On SiO₂ on relaxed Si₀.₇₅Ge₀.₂₅(001): The alloy's order has two planes of pure Si and two of half Ge in turn, which a trend with depth will follow."}, {"for": ["50%: a dangling bond on Ge, backed by two Si and one Ge, with Si₀.₅Ge₀.₅"], "about": "Plane-wave PAW DFT, with waves that fade out about a cutoff of 510 eV and end at 561, the one k-point (¼, ¼, ¼) and 0.01 eV of Gaussian smearing. The meta-GGA r²SCAN and the screened hybrid HSE06 each relaxed all the atoms, at a fixed lattice. The learned potential PET-MAD proposed the forms. Each defect is in its lowest held charge, and a group such as OH is whole unless a note says otherwise. A layer's band edges are calculated apart, in the same functional on a k-mesh, and lined up by the potential at its inner atoms. They are the bulk material's, and lack a thin layer's confinement, though a monolayer's are those of the lone sheet. A crystal's have r²SCAN's shift from spin–orbit coupling, which nothing else has, and a glass's lie in the tails of its bands. Against 10 measured activation energies of H₂'s reaction with dangling bonds and of the H's loss, with zero-point terms, HSE06 was 0.35 eV off on average (16% of their size). That missed our marks, but beat predicting no change between like cases. The others' mean misses were: HISS 0.36 eV (17%), r²SCAN 0.39 eV (18%). At the Si and Ge of a channel, its barriers counted from H₂ in the gas were on average 0.33 eV too low (21%), and its energies to free an H atom 0.48 eV too high (18%). Some of the measured barriers count from H₂ dissolved in the oxide, which could move that first error by 0.1 eV (6%) either way. Those are all in Si, SiGe, SiC or SiO₂, and no other material's, passivant's or step's energy was checked. r²SCAN's anharmonic X–H stretches were on average 2.6% from 12 measured ones, some of them on free surfaces. That failed our check, as it did no better between like cases than predicting no change. Against 10 measured levels of dangling bonds at Si and SiC under SiO₂, HSE06 was 0.58 eV off on average (28% of the gap). That failed our check, as it did no better between like cases than predicting no change. On Si its +1/0 levels were on average 0.31 eV too low (28%), and its 0/−1 levels 0.13 eV too high (12%). On SiC those of a C adatom over a second-layer C, which may not be the measured centre, were 2.01 eV too high (62%). Against 46 measured levels of main-group defects in bulk crystals, placed in the middle of such stacks' channels, HSE06 gave a value for 43, and was 0.13 eV off on average (7% of the gap). That missed our marks, but beat predicting no change between like cases. Against 24 measured levels of transition metals placed likewise, HSE06 was 0.18 eV off on average (13% of the gap). That passed our check. Against 9 measured levels in insulators, which are less surely assigned, HSE06 gave a value for 7, and was 0.54 eV off on average (8% of the insulator's calculated gap), mostly too low. That missed our marks, but beat predicting no change between like cases. Against 36 measured valence offsets at insulators, HSE06 was 0.73 eV off on average (36% of their size), mostly too low. That missed our marks, but beat predicting no change between like cases. HSE06's isotropic hyperfine couplings were a median of 22% from 9 measured ones. That missed our marks, but beat predicting no change between like cases. For SiO₂ on relaxed Si₀.₅Ge₀.₅(001), the HSE06 barrier for electrons from Si₀.₅Ge₀.₅ into amorphous SiO₂, as a mean over its interfaces, is 0.82 eV (27%) under one laboratory's measurement. "}, {"for": ["75%: a dangling bond on Ge, backed by two Si and one Ge, with Si₀.₂₅Ge₀.₇₅"], "about": "Plane-wave PAW DFT, with waves that fade out about a cutoff of 510 eV and end at 561, the one k-point (¼, ¼, ¼) and 0.01 eV of Gaussian smearing. The meta-GGA r²SCAN and the screened hybrid HSE06 each relaxed all the atoms, at a fixed lattice. The learned potential PET-MAD proposed the forms. Each defect is in its lowest held charge, and a group such as OH is whole unless a note says otherwise. A layer's band edges are calculated apart, in the same functional on a k-mesh, and lined up by the potential at its inner atoms. They are the bulk material's, and lack a thin layer's confinement, though a monolayer's are those of the lone sheet. A crystal's have r²SCAN's shift from spin–orbit coupling, which nothing else has, and a glass's lie in the tails of its bands. Against 10 measured activation energies of H₂'s reaction with dangling bonds and of the H's loss, with zero-point terms, HSE06 was 0.35 eV off on average (16% of their size). That missed our marks, but beat predicting no change between like cases. The others' mean misses were: HISS 0.36 eV (17%), r²SCAN 0.39 eV (18%). At the Si and Ge of a channel, its barriers counted from H₂ in the gas were on average 0.33 eV too low (21%), and its energies to free an H atom 0.48 eV too high (18%). Some of the measured barriers count from H₂ dissolved in the oxide, which could move that first error by 0.1 eV (6%) either way. Those are all in Si, SiGe, SiC or SiO₂, and no other material's, passivant's or step's energy was checked. r²SCAN's anharmonic X–H stretches were on average 2.6% from 12 measured ones, some of them on free surfaces. That failed our check, as it did no better between like cases than predicting no change. Against 10 measured levels of dangling bonds at Si and SiC under SiO₂, HSE06 was 0.58 eV off on average (28% of the gap). That failed our check, as it did no better between like cases than predicting no change. On Si its +1/0 levels were on average 0.31 eV too low (28%), and its 0/−1 levels 0.13 eV too high (12%). On SiC those of a C adatom over a second-layer C, which may not be the measured centre, were 2.01 eV too high (62%). Against 46 measured levels of main-group defects in bulk crystals, placed in the middle of such stacks' channels, HSE06 gave a value for 43, and was 0.13 eV off on average (7% of the gap). That missed our marks, but beat predicting no change between like cases. Against 24 measured levels of transition metals placed likewise, HSE06 was 0.18 eV off on average (13% of the gap). That passed our check. Against 9 measured levels in insulators, which are less surely assigned, HSE06 gave a value for 7, and was 0.54 eV off on average (8% of the insulator's calculated gap), mostly too low. That missed our marks, but beat predicting no change between like cases. Against 36 measured valence offsets at insulators, HSE06 was 0.73 eV off on average (36% of their size), mostly too low. That missed our marks, but beat predicting no change between like cases. HSE06's isotropic hyperfine couplings were a median of 22% from 9 measured ones. That missed our marks, but beat predicting no change between like cases. For SiO₂ on relaxed Si₀.₂₅Ge₀.₇₅(001), the HSE06 barrier for electrons from Si₀.₂₅Ge₀.₇₅ into amorphous SiO₂, as a mean over its interfaces, is 0.81 eV (26%) under one laboratory's measurement. On SiO₂ on relaxed Si₀.₂₅Ge₀.₇₅(001): The alloy's order has two planes of pure Ge and two of half Ge in turn, which a trend with depth will follow."}], "members": [{"member": "25%: a dangling bond on Ge, backed by two Si and one Ge, with Si₀.₇₅Ge₀.₂₅", "note": "In HSE06 these two charges are never the lowest together. Bare: In r²SCAN the search found a lower electronic state for charge +1, whose energy is given without a relaxation of its own.", "HSE06": 1.39, "HISS": 1.62, "TASK": 1.13, "r²SCAN": 1.03}, {"member": "50%: a dangling bond on Ge, backed by two Si and one Ge, with Si₀.₅Ge₀.₅", "note": "In HSE06 these two charges are never the lowest together.", "HSE06": 1.1, "HISS": 1.27, "TASK": 0.82, "r²SCAN": 0.76}, {"member": "75%: a dangling bond on Ge, backed by two Si and one Ge, with Si₀.₂₅Ge₀.₇₅", "note": "In HSE06 these two charges are never the lowest together.", "HSE06": 0.9, "HISS": 1.03, "TASK": 0.6, "r²SCAN": 0.58}], "agreement": {"margin": 0.05, "HISS against HSE06": {"on_each_member's_sign": {"agree": 3, "disagree": 0}, "on_each_pair's_order": {"agree": 3, "disagree": 0}, "mean_difference": 0.177, "mean_absolute_difference_as_percent_of_the_mean_size": 15.6, "mean_absolute_difference_in_changes_between_members_as_percent_of_their_mean_size": 20.4}, "TASK against HSE06": {"on_each_member's_sign": {"agree": 3, "disagree": 0}, "on_each_pair's_order": {"agree": 3, "disagree": 0}, "mean_difference": -0.28, "mean_absolute_difference_as_percent_of_the_mean_size": 24.8, "mean_absolute_difference_in_changes_between_members_as_percent_of_their_mean_size": 8.2}, "r²SCAN against HSE06": {"on_each_member's_sign": {"agree": 3, "disagree": 0}, "on_each_pair's_order": {"agree": 3, "disagree": 0}, "mean_difference": -0.34, "mean_absolute_difference_as_percent_of_the_mean_size": 30.1, "mean_absolute_difference_in_changes_between_members_as_percent_of_their_mean_size": 8.2}}}, {"quantity": "the level 0/−2 with the passivant, in eV over the valence edge of the material that each member names", "methods_and_checks": [{"for": ["25%: a dangling bond on Ge, backed by two Si and one Ge, with Si₀.₇₅Ge₀.₂₅"], "about": "Plane-wave PAW DFT, with waves that fade out about a cutoff of 510 eV and end at 561, the one k-point (¼, ¼, ¼) and 0.01 eV of Gaussian smearing. The meta-GGA r²SCAN and the screened hybrid HSE06 each relaxed all the atoms, at a fixed lattice. The learned potential PET-MAD proposed the forms. Each defect is in its lowest held charge, and a group such as OH is whole unless a note says otherwise. A layer's band edges are calculated apart, in the same functional on a k-mesh, and lined up by the potential at its inner atoms. They are the bulk material's, and lack a thin layer's confinement, though a monolayer's are those of the lone sheet. A crystal's have r²SCAN's shift from spin–orbit coupling, which nothing else has, and a glass's lie in the tails of its bands. Against 10 measured activation energies of H₂'s reaction with dangling bonds and of the H's loss, with zero-point terms, HSE06 was 0.35 eV off on average (16% of their size). That missed our marks, but beat predicting no change between like cases. The others' mean misses were: HISS 0.36 eV (17%), r²SCAN 0.39 eV (18%). At the Si and Ge of a channel, its barriers counted from H₂ in the gas were on average 0.33 eV too low (21%), and its energies to free an H atom 0.48 eV too high (18%). Some of the measured barriers count from H₂ dissolved in the oxide, which could move that first error by 0.1 eV (6%) either way. Those are all in Si, SiGe, SiC or SiO₂, and no other material's, passivant's or step's energy was checked. r²SCAN's anharmonic X–H stretches were on average 2.6% from 12 measured ones, some of them on free surfaces. That failed our check, as it did no better between like cases than predicting no change. Against 10 measured levels of dangling bonds at Si and SiC under SiO₂, HSE06 was 0.58 eV off on average (28% of the gap). That failed our check, as it did no better between like cases than predicting no change. On Si its +1/0 levels were on average 0.31 eV too low (28%), and its 0/−1 levels 0.13 eV too high (12%). On SiC those of a C adatom over a second-layer C, which may not be the measured centre, were 2.01 eV too high (62%). Against 46 measured levels of main-group defects in bulk crystals, placed in the middle of such stacks' channels, HSE06 gave a value for 43, and was 0.13 eV off on average (7% of the gap). That missed our marks, but beat predicting no change between like cases. Against 24 measured levels of transition metals placed likewise, HSE06 was 0.18 eV off on average (13% of the gap). That passed our check. Against 9 measured levels in insulators, which are less surely assigned, HSE06 gave a value for 7, and was 0.54 eV off on average (8% of the insulator's calculated gap), mostly too low. That missed our marks, but beat predicting no change between like cases. Against 36 measured valence offsets at insulators, HSE06 was 0.73 eV off on average (36% of their size), mostly too low. That missed our marks, but beat predicting no change between like cases. HSE06's isotropic hyperfine couplings were a median of 22% from 9 measured ones. That missed our marks, but beat predicting no change between like cases. On SiO₂ on relaxed Si₀.₇₅Ge₀.₂₅(001): The alloy's order has two planes of pure Si and two of half Ge in turn, which a trend with depth will follow."}, {"for": ["50%: a dangling bond on Ge, backed by two Si and one Ge, with Si₀.₅Ge₀.₅"], "about": "Plane-wave PAW DFT, with waves that fade out about a cutoff of 510 eV and end at 561, the one k-point (¼, ¼, ¼) and 0.01 eV of Gaussian smearing. The meta-GGA r²SCAN and the screened hybrid HSE06 each relaxed all the atoms, at a fixed lattice. The learned potential PET-MAD proposed the forms. Each defect is in its lowest held charge, and a group such as OH is whole unless a note says otherwise. A layer's band edges are calculated apart, in the same functional on a k-mesh, and lined up by the potential at its inner atoms. They are the bulk material's, and lack a thin layer's confinement, though a monolayer's are those of the lone sheet. A crystal's have r²SCAN's shift from spin–orbit coupling, which nothing else has, and a glass's lie in the tails of its bands. Against 10 measured activation energies of H₂'s reaction with dangling bonds and of the H's loss, with zero-point terms, HSE06 was 0.35 eV off on average (16% of their size). That missed our marks, but beat predicting no change between like cases. The others' mean misses were: HISS 0.36 eV (17%), r²SCAN 0.39 eV (18%). At the Si and Ge of a channel, its barriers counted from H₂ in the gas were on average 0.33 eV too low (21%), and its energies to free an H atom 0.48 eV too high (18%). Some of the measured barriers count from H₂ dissolved in the oxide, which could move that first error by 0.1 eV (6%) either way. Those are all in Si, SiGe, SiC or SiO₂, and no other material's, passivant's or step's energy was checked. r²SCAN's anharmonic X–H stretches were on average 2.6% from 12 measured ones, some of them on free surfaces. That failed our check, as it did no better between like cases than predicting no change. Against 10 measured levels of dangling bonds at Si and SiC under SiO₂, HSE06 was 0.58 eV off on average (28% of the gap). That failed our check, as it did no better between like cases than predicting no change. On Si its +1/0 levels were on average 0.31 eV too low (28%), and its 0/−1 levels 0.13 eV too high (12%). On SiC those of a C adatom over a second-layer C, which may not be the measured centre, were 2.01 eV too high (62%). Against 46 measured levels of main-group defects in bulk crystals, placed in the middle of such stacks' channels, HSE06 gave a value for 43, and was 0.13 eV off on average (7% of the gap). That missed our marks, but beat predicting no change between like cases. Against 24 measured levels of transition metals placed likewise, HSE06 was 0.18 eV off on average (13% of the gap). That passed our check. Against 9 measured levels in insulators, which are less surely assigned, HSE06 gave a value for 7, and was 0.54 eV off on average (8% of the insulator's calculated gap), mostly too low. That missed our marks, but beat predicting no change between like cases. Against 36 measured valence offsets at insulators, HSE06 was 0.73 eV off on average (36% of their size), mostly too low. That missed our marks, but beat predicting no change between like cases. HSE06's isotropic hyperfine couplings were a median of 22% from 9 measured ones. That missed our marks, but beat predicting no change between like cases. For SiO₂ on relaxed Si₀.₅Ge₀.₅(001), the HSE06 barrier for electrons from Si₀.₅Ge₀.₅ into amorphous SiO₂, as a mean over its interfaces, is 0.82 eV (27%) under one laboratory's measurement. "}, {"for": ["75%: a dangling bond on Ge, backed by two Si and one Ge, with Si₀.₂₅Ge₀.₇₅"], "about": "Plane-wave PAW DFT, with waves that fade out about a cutoff of 510 eV and end at 561, the one k-point (¼, ¼, ¼) and 0.01 eV of Gaussian smearing. The meta-GGA r²SCAN and the screened hybrid HSE06 each relaxed all the atoms, at a fixed lattice. The learned potential PET-MAD proposed the forms. Each defect is in its lowest held charge, and a group such as OH is whole unless a note says otherwise. A layer's band edges are calculated apart, in the same functional on a k-mesh, and lined up by the potential at its inner atoms. They are the bulk material's, and lack a thin layer's confinement, though a monolayer's are those of the lone sheet. A crystal's have r²SCAN's shift from spin–orbit coupling, which nothing else has, and a glass's lie in the tails of its bands. Against 10 measured activation energies of H₂'s reaction with dangling bonds and of the H's loss, with zero-point terms, HSE06 was 0.35 eV off on average (16% of their size). That missed our marks, but beat predicting no change between like cases. The others' mean misses were: HISS 0.36 eV (17%), r²SCAN 0.39 eV (18%). At the Si and Ge of a channel, its barriers counted from H₂ in the gas were on average 0.33 eV too low (21%), and its energies to free an H atom 0.48 eV too high (18%). Some of the measured barriers count from H₂ dissolved in the oxide, which could move that first error by 0.1 eV (6%) either way. Those are all in Si, SiGe, SiC or SiO₂, and no other material's, passivant's or step's energy was checked. r²SCAN's anharmonic X–H stretches were on average 2.6% from 12 measured ones, some of them on free surfaces. That failed our check, as it did no better between like cases than predicting no change. Against 10 measured levels of dangling bonds at Si and SiC under SiO₂, HSE06 was 0.58 eV off on average (28% of the gap). That failed our check, as it did no better between like cases than predicting no change. On Si its +1/0 levels were on average 0.31 eV too low (28%), and its 0/−1 levels 0.13 eV too high (12%). On SiC those of a C adatom over a second-layer C, which may not be the measured centre, were 2.01 eV too high (62%). Against 46 measured levels of main-group defects in bulk crystals, placed in the middle of such stacks' channels, HSE06 gave a value for 43, and was 0.13 eV off on average (7% of the gap). That missed our marks, but beat predicting no change between like cases. Against 24 measured levels of transition metals placed likewise, HSE06 was 0.18 eV off on average (13% of the gap). That passed our check. Against 9 measured levels in insulators, which are less surely assigned, HSE06 gave a value for 7, and was 0.54 eV off on average (8% of the insulator's calculated gap), mostly too low. That missed our marks, but beat predicting no change between like cases. Against 36 measured valence offsets at insulators, HSE06 was 0.73 eV off on average (36% of their size), mostly too low. That missed our marks, but beat predicting no change between like cases. HSE06's isotropic hyperfine couplings were a median of 22% from 9 measured ones. That missed our marks, but beat predicting no change between like cases. For SiO₂ on relaxed Si₀.₂₅Ge₀.₇₅(001), the HSE06 barrier for electrons from Si₀.₂₅Ge₀.₇₅ into amorphous SiO₂, as a mean over its interfaces, is 0.81 eV (26%) under one laboratory's measurement. On SiO₂ on relaxed Si₀.₂₅Ge₀.₇₅(001): The alloy's order has two planes of pure Ge and two of half Ge in turn, which a trend with depth will follow."}], "members": [{"member": "25%: a dangling bond on Ge, backed by two Si and one Ge, with Si₀.₇₅Ge₀.₂₅", "note": "Bare: In r²SCAN the search found a lower electronic state for charge +1, whose energy is given without a relaxation of its own.", "HSE06": 1.34, "HISS": 1.57, "TASK": 1.11, "r²SCAN": 0.99}, {"member": "50%: a dangling bond on Ge, backed by two Si and one Ge, with Si₀.₅Ge₀.₅", "HSE06": 1.05, "HISS": 1.26, "TASK": 0.86, "r²SCAN": 0.76}, {"member": "75%: a dangling bond on Ge, backed by two Si and one Ge, with Si₀.₂₅Ge₀.₇₅", "HSE06": 0.86, "HISS": 1.04, "TASK": 0.67, "r²SCAN": 0.58}], "agreement": {"margin": 0.05, "HISS against HSE06": {"on_each_member's_sign": {"agree": 3, "disagree": 0}, "on_each_pair's_order": {"agree": 3, "disagree": 0}, "mean_difference": 0.207, "mean_absolute_difference_as_percent_of_the_mean_size": 19.1, "mean_absolute_difference_in_changes_between_members_as_percent_of_their_mean_size": 10.4}, "TASK against HSE06": {"on_each_member's_sign": {"agree": 3, "disagree": 0}, "on_each_pair's_order": {"agree": 3, "disagree": 0}, "mean_difference": -0.203, "mean_absolute_difference_as_percent_of_the_mean_size": 18.8, "mean_absolute_difference_in_changes_between_members_as_percent_of_their_mean_size": 8.3}, "r²SCAN against HSE06": {"on_each_member's_sign": {"agree": 3, "disagree": 0}, "on_each_pair's_order": {"agree": 3, "disagree": 0}, "mean_difference": -0.307, "mean_absolute_difference_as_percent_of_the_mean_size": 28.3, "mean_absolute_difference_in_changes_between_members_as_percent_of_their_mean_size": 14.6}}}, {"quantity": "the level −1/−2 with the passivant, in eV over the valence edge of the material that each member names", "methods_and_checks": [{"for": ["25%: a dangling bond on Ge, backed by two Si and one Ge, with Si₀.₇₅Ge₀.₂₅"], "about": "Plane-wave PAW DFT, with waves that fade out about a cutoff of 510 eV and end at 561, the one k-point (¼, ¼, ¼) and 0.01 eV of Gaussian smearing. The meta-GGA r²SCAN and the screened hybrid HSE06 each relaxed all the atoms, at a fixed lattice. The learned potential PET-MAD proposed the forms. Each defect is in its lowest held charge, and a group such as OH is whole unless a note says otherwise. A layer's band edges are calculated apart, in the same functional on a k-mesh, and lined up by the potential at its inner atoms. They are the bulk material's, and lack a thin layer's confinement, though a monolayer's are those of the lone sheet. A crystal's have r²SCAN's shift from spin–orbit coupling, which nothing else has, and a glass's lie in the tails of its bands. Against 10 measured activation energies of H₂'s reaction with dangling bonds and of the H's loss, with zero-point terms, HSE06 was 0.35 eV off on average (16% of their size). That missed our marks, but beat predicting no change between like cases. The others' mean misses were: HISS 0.36 eV (17%), r²SCAN 0.39 eV (18%). At the Si and Ge of a channel, its barriers counted from H₂ in the gas were on average 0.33 eV too low (21%), and its energies to free an H atom 0.48 eV too high (18%). Some of the measured barriers count from H₂ dissolved in the oxide, which could move that first error by 0.1 eV (6%) either way. Those are all in Si, SiGe, SiC or SiO₂, and no other material's, passivant's or step's energy was checked. r²SCAN's anharmonic X–H stretches were on average 2.6% from 12 measured ones, some of them on free surfaces. That failed our check, as it did no better between like cases than predicting no change. Against 10 measured levels of dangling bonds at Si and SiC under SiO₂, HSE06 was 0.58 eV off on average (28% of the gap). That failed our check, as it did no better between like cases than predicting no change. On Si its +1/0 levels were on average 0.31 eV too low (28%), and its 0/−1 levels 0.13 eV too high (12%). On SiC those of a C adatom over a second-layer C, which may not be the measured centre, were 2.01 eV too high (62%). Against 46 measured levels of main-group defects in bulk crystals, placed in the middle of such stacks' channels, HSE06 gave a value for 43, and was 0.13 eV off on average (7% of the gap). That missed our marks, but beat predicting no change between like cases. Against 24 measured levels of transition metals placed likewise, HSE06 was 0.18 eV off on average (13% of the gap). That passed our check. Against 9 measured levels in insulators, which are less surely assigned, HSE06 gave a value for 7, and was 0.54 eV off on average (8% of the insulator's calculated gap), mostly too low. That missed our marks, but beat predicting no change between like cases. Against 36 measured valence offsets at insulators, HSE06 was 0.73 eV off on average (36% of their size), mostly too low. That missed our marks, but beat predicting no change between like cases. HSE06's isotropic hyperfine couplings were a median of 22% from 9 measured ones. That missed our marks, but beat predicting no change between like cases. On SiO₂ on relaxed Si₀.₇₅Ge₀.₂₅(001): The alloy's order has two planes of pure Si and two of half Ge in turn, which a trend with depth will follow."}, {"for": ["50%: a dangling bond on Ge, backed by two Si and one Ge, with Si₀.₅Ge₀.₅"], "about": "Plane-wave PAW DFT, with waves that fade out about a cutoff of 510 eV and end at 561, the one k-point (¼, ¼, ¼) and 0.01 eV of Gaussian smearing. The meta-GGA r²SCAN and the screened hybrid HSE06 each relaxed all the atoms, at a fixed lattice. The learned potential PET-MAD proposed the forms. Each defect is in its lowest held charge, and a group such as OH is whole unless a note says otherwise. A layer's band edges are calculated apart, in the same functional on a k-mesh, and lined up by the potential at its inner atoms. They are the bulk material's, and lack a thin layer's confinement, though a monolayer's are those of the lone sheet. A crystal's have r²SCAN's shift from spin–orbit coupling, which nothing else has, and a glass's lie in the tails of its bands. Against 10 measured activation energies of H₂'s reaction with dangling bonds and of the H's loss, with zero-point terms, HSE06 was 0.35 eV off on average (16% of their size). That missed our marks, but beat predicting no change between like cases. The others' mean misses were: HISS 0.36 eV (17%), r²SCAN 0.39 eV (18%). At the Si and Ge of a channel, its barriers counted from H₂ in the gas were on average 0.33 eV too low (21%), and its energies to free an H atom 0.48 eV too high (18%). Some of the measured barriers count from H₂ dissolved in the oxide, which could move that first error by 0.1 eV (6%) either way. Those are all in Si, SiGe, SiC or SiO₂, and no other material's, passivant's or step's energy was checked. r²SCAN's anharmonic X–H stretches were on average 2.6% from 12 measured ones, some of them on free surfaces. That failed our check, as it did no better between like cases than predicting no change. Against 10 measured levels of dangling bonds at Si and SiC under SiO₂, HSE06 was 0.58 eV off on average (28% of the gap). That failed our check, as it did no better between like cases than predicting no change. On Si its +1/0 levels were on average 0.31 eV too low (28%), and its 0/−1 levels 0.13 eV too high (12%). On SiC those of a C adatom over a second-layer C, which may not be the measured centre, were 2.01 eV too high (62%). Against 46 measured levels of main-group defects in bulk crystals, placed in the middle of such stacks' channels, HSE06 gave a value for 43, and was 0.13 eV off on average (7% of the gap). That missed our marks, but beat predicting no change between like cases. Against 24 measured levels of transition metals placed likewise, HSE06 was 0.18 eV off on average (13% of the gap). That passed our check. Against 9 measured levels in insulators, which are less surely assigned, HSE06 gave a value for 7, and was 0.54 eV off on average (8% of the insulator's calculated gap), mostly too low. That missed our marks, but beat predicting no change between like cases. Against 36 measured valence offsets at insulators, HSE06 was 0.73 eV off on average (36% of their size), mostly too low. That missed our marks, but beat predicting no change between like cases. HSE06's isotropic hyperfine couplings were a median of 22% from 9 measured ones. That missed our marks, but beat predicting no change between like cases. For SiO₂ on relaxed Si₀.₅Ge₀.₅(001), the HSE06 barrier for electrons from Si₀.₅Ge₀.₅ into amorphous SiO₂, as a mean over its interfaces, is 0.82 eV (27%) under one laboratory's measurement. "}, {"for": ["75%: a dangling bond on Ge, backed by two Si and one Ge, with Si₀.₂₅Ge₀.₇₅"], "about": "Plane-wave PAW DFT, with waves that fade out about a cutoff of 510 eV and end at 561, the one k-point (¼, ¼, ¼) and 0.01 eV of Gaussian smearing. The meta-GGA r²SCAN and the screened hybrid HSE06 each relaxed all the atoms, at a fixed lattice. The learned potential PET-MAD proposed the forms. Each defect is in its lowest held charge, and a group such as OH is whole unless a note says otherwise. A layer's band edges are calculated apart, in the same functional on a k-mesh, and lined up by the potential at its inner atoms. They are the bulk material's, and lack a thin layer's confinement, though a monolayer's are those of the lone sheet. A crystal's have r²SCAN's shift from spin–orbit coupling, which nothing else has, and a glass's lie in the tails of its bands. Against 10 measured activation energies of H₂'s reaction with dangling bonds and of the H's loss, with zero-point terms, HSE06 was 0.35 eV off on average (16% of their size). That missed our marks, but beat predicting no change between like cases. The others' mean misses were: HISS 0.36 eV (17%), r²SCAN 0.39 eV (18%). At the Si and Ge of a channel, its barriers counted from H₂ in the gas were on average 0.33 eV too low (21%), and its energies to free an H atom 0.48 eV too high (18%). Some of the measured barriers count from H₂ dissolved in the oxide, which could move that first error by 0.1 eV (6%) either way. Those are all in Si, SiGe, SiC or SiO₂, and no other material's, passivant's or step's energy was checked. r²SCAN's anharmonic X–H stretches were on average 2.6% from 12 measured ones, some of them on free surfaces. That failed our check, as it did no better between like cases than predicting no change. Against 10 measured levels of dangling bonds at Si and SiC under SiO₂, HSE06 was 0.58 eV off on average (28% of the gap). That failed our check, as it did no better between like cases than predicting no change. On Si its +1/0 levels were on average 0.31 eV too low (28%), and its 0/−1 levels 0.13 eV too high (12%). On SiC those of a C adatom over a second-layer C, which may not be the measured centre, were 2.01 eV too high (62%). Against 46 measured levels of main-group defects in bulk crystals, placed in the middle of such stacks' channels, HSE06 gave a value for 43, and was 0.13 eV off on average (7% of the gap). That missed our marks, but beat predicting no change between like cases. Against 24 measured levels of transition metals placed likewise, HSE06 was 0.18 eV off on average (13% of the gap). That passed our check. Against 9 measured levels in insulators, which are less surely assigned, HSE06 gave a value for 7, and was 0.54 eV off on average (8% of the insulator's calculated gap), mostly too low. That missed our marks, but beat predicting no change between like cases. Against 36 measured valence offsets at insulators, HSE06 was 0.73 eV off on average (36% of their size), mostly too low. That missed our marks, but beat predicting no change between like cases. HSE06's isotropic hyperfine couplings were a median of 22% from 9 measured ones. That missed our marks, but beat predicting no change between like cases. For SiO₂ on relaxed Si₀.₂₅Ge₀.₇₅(001), the HSE06 barrier for electrons from Si₀.₂₅Ge₀.₇₅ into amorphous SiO₂, as a mean over its interfaces, is 0.81 eV (26%) under one laboratory's measurement. On SiO₂ on relaxed Si₀.₂₅Ge₀.₇₅(001): The alloy's order has two planes of pure Ge and two of half Ge in turn, which a trend with depth will follow."}], "members": [{"member": "25%: a dangling bond on Ge, backed by two Si and one Ge, with Si₀.₇₅Ge₀.₂₅", "note": "In HSE06 these two charges are never the lowest together. Bare: In r²SCAN the search found a lower electronic state for charge +1, whose energy is given without a relaxation of its own.", "HSE06": 1.29, "HISS": 1.53, "TASK": 1.1}, {"member": "50%: a dangling bond on Ge, backed by two Si and one Ge, with Si₀.₅Ge₀.₅", "note": "In HSE06 these two charges are never the lowest together.", "HSE06": 1.01, "HISS": 1.25, "TASK": 0.89, "r²SCAN": 0.75}, {"member": "75%: a dangling bond on Ge, backed by two Si and one Ge, with Si₀.₂₅Ge₀.₇₅", "note": "In HSE06 these two charges are never the lowest together.", "HSE06": 0.82, "HISS": 1.05, "TASK": 0.74, "r²SCAN": 0.58}]}]}